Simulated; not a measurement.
{"formula": "Cu2HgSiTe3S", "space_group": "Cm", "property": "point defect", "of": {"defect": "Al on Si's site"}, "method": {"name": "HSE06 supercell at one k-point, with the atoms held where r²SCAN+rVV10 left them after a search in PBEsol, and corrected for its size", "program": "VASP 6.6.1, with our DFT code for the band gap and the permittivities, and pydefect 0.10.1 for the correction"}, "notes": ["Charges from +1 to −1 were calculated, in a supercell of 48 atoms whose images lie 11.0 Å apart. There, at one mean-value k-point, away from Γ, VASP relaxed eight defect structures with PBEsol, and then, with r²SCAN+rVV10, the best at each charge that the defect held. A relaxation stops, often at its first step in the second functional, once it is predicted to gain under 4 meV more in the first or 8 meV in the second, and that gain is counted. One that runs out of steps may have up to 50 meV left. The size correction (after Kumagai and Oba) uses a static permittivity of 12.1 to 16.6 by axis, from our DFT code's perturbation theory with r²SCAN. That functional gives this crystal a direct gap of only 0.38 eV, so the permittivity is a rough one, from a coarse k-mesh that avoids the points of high symmetry.", "Only the nearest neighbours are listed, so longer bonds may be left out.", "A shallow level's depth isn't the hybrid's own, since the model takes its mass and permittivity from the study in r²SCAN.", "The remaining notes are on the crystal's structure and ground state.", "r²SCAN+rVV10 puts Cu's and Ag's filled d levels too high, so such a compound's gap is typically 0.6 to 1.1 eV too narrow, and can close."], "caution": "Some of these results are doubtful; see the notes after them.", "values": {"host_band_gap_eV": 0.79, "stable_charges": [0, -1], "transition_levels": [{"charges": "0/-1", "above_valence_band_eV": 0.02, "below_conduction_band_eV": 0.77, "kind": "shallow acceptor"}]}, "structure": {"cell": {"a": 8.411, "b": 8.466, "c": 7.002, "beta": 125.91}, "sites": [["Cu", "4b", 0, 0.2233, 0], ["Hg", "2a", 0.5018, 0, 0.4775], ["Si", "2a", 0.0093, 0, 0.455], ["Te", "2a", 0.6353, 0, 0.1895], ["Te", "4b", 0.1296, 0.2261, 0.7465], ["S", "2a", 0.0992, 0, 0.2227]], "relaxed_in": "r²SCAN+rVV10", "starting_structure": "a calculated one from the Open Quantum Materials Database"}, "ground_state": {"method": "r²SCAN+rVV10", "program": "our DFT code", "energy_above_hull_meV_per_atom": 45, "magnetic_order": "none"}, "notes_on_the_results": {"notes": ["VASP then ran HSE06 on two of the defect's structures and on the perfect cell, with the atoms held. Those are the states that were stable in r²SCAN or might become so, and the hybrid hasn't tested any other charge. The valence-band top is the perfect cell's highest level, moved by r²SCAN's step from its k-point to the true top, and the gap of 0.8 eV is HSE06's by our DFT code. These values leave out spin–orbit coupling, which narrows the ground state's gap by 0.06 eV.", "As the Fermi level rises through the gap, the defect's charge goes from 0 to −1. (0/−1) is shallow: no deeper state of its hole was found, and a hydrogen-like model with a calculated band mass of 0.34 free-electron masses binds it by roughly 0.021 eV. No positive state was found to be stable in the gap.", "Counting from the valence-band top, the study from r²SCAN+rVV10's energies, in the same gap, has (0/−1) shallow, about 0.021 eV from the valence-band top by a hydrogen-like model.", "At a charge of −1, it has 1 S at 2.24 Å and 3 Te at 2.60 Å, where Si had 1 S at 2.16 Å and 3 Te at 2.54 Å.", "In HSE06 some of the charge is in a band at a charge of 0, so that state is left out.", "These further numbers aren't settled. A state at a charge of 0 isn't counted, since some of the charge is in a band. If it is counted, then by HSE06's own states, at 0 and −1, (0/−1) lies 0.07 eV inside the valence band. The energy of so spread a hole depends on the cell. At its one k-point, the perfect crystal's highest filled level lies 0.38 eV below the valence-band top, and the hole gains up to 0.11 eV by exchange with itself."], "on_the_method": {"known_error": "Only two deep acceptors' levels were checked, which were 0.06 and 0.13 eV deeper than measured."}}, "run_times": {"this_property": ["Our DFT code, r²SCAN single point, 2 runs (8 atoms): 10 s (48 k-points) and 29 s (200 k-points) on 4 vCPUs (AMD EPYC).", "Our DFT code, r²SCAN single point with band energies (8 atoms, 120 k-points, bands at 172 k-points): 16 s on 16 vCPUs (AMD EPYC).", "Our DFT code, r²SCAN single point with band energies (8 atoms, 120 k-points, bands at 10 k-points): 18 s on 4 vCPUs (AMD EPYC).", "Our DFT code, HSE06 single point with band energies, 2 runs (8 atoms, 75 k-points): 2.0 min (bands at 2 k-points) and 2.6 min (bands at 5 k-points) on 16 vCPUs (AMD EPYC).", "Our DFT code, HSE06 single point (8 atoms, 75 k-points): 38 s on 16 vCPUs (AMD EPYC).", "Our DFT code, r²SCAN single point with band energies (8 atoms, 100 k-points, bands at 4 k-points): 21 s on 4 vCPUs (Intel Xeon Platinum 8488C).", "Our DFT code, r²SCAN DFPT permittivity and Born charges with their ground state (8 atoms, 45 k-points): 9.5 min on 4 vCPUs (Intel Xeon 6975P-C).", "Our DFT code, r²SCAN DFPT Γ-point phonons with their ground state (8 atoms, 45 k-points): 36 min on 4 vCPUs (AMD EPYC 9R45).", "pydefect, finite-size charge corrections, 8 runs: 2 to 3 s each on 4 vCPUs, summing to 20 s.", "Its runs, timed or not, include those on the perfect crystal, and the semilocal search for the defect's structures."]}}